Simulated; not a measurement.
{"formula": "LaAg(CO3)2", "space_group": "C2/c", "property": "elastic stiffness", "method": {"name": "r²SCAN, from the stresses under strains of about 1% with the atoms relaxed, at 0 K", "program": "dft", "known_error": "In our tests of r²SCAN on semiconductors and insulators without moments, the bulk modulus was typically 6% from the measured one (167 crystals), and the shear modulus 4%, mostly too high (57)."}, "notes": ["The constants are the independent ones, in Voigt's notation, with x along a and y in the plane of a and b.", "The remaining notes are on the crystal's structure and ground state.", "r²SCAN puts Cu's and Ag's filled d levels too high, so such a compound's gap is typically 0.8 to 1.5 eV too narrow, and can close."], "values": {"bulk_modulus_GPa": null, "shear_modulus_GPa": null, "young_modulus_GPa": null, "poisson_ratio": null, "elastically_stable": false, "elastic_constants_GPa": {"C11": 115, "C12": 64.3, "C13": 29.5, "C22": 49.0, "C23": 20.6, "C33": 129, "C44": -1.5, "C55": 30.6, "C66": 48.5, "C15": 8.1, "C25": 2.2, "C35": 33.0, "C46": 6.6}, "density_g_per_cm3": 4.44}, "structure": {"cell": {"a": 10.209, "b": 8.422, "c": 7.611, "beta": 122.92}, "sites": [["Ag", "4e", 0, 0.0685, 0.25], ["La", "4e", 0, 0.5995, 0.25], ["C", "8f", 0.2433, 0.3719, 0.2931], ["O", "8f", 0.1013, 0.3781, 0.1309], ["O", "8f", 0.151, 0.1992, 0.7146], ["O", "8f", 0.2312, 0.0546, 0.5424]], "relaxed_in": "r²SCAN", "starting_structure": "a calculated one from the Alexandria database"}, "ground_state": {"method": "r²SCAN", "program": "dft", "energy_above_hull_meV_per_atom": 34, "magnetic_order": "none"}, "notes_on_the_results": {"notes": ["The crystal is mechanically unstable, and has no moduli: a strain in the proportions ε₄ = 1, ε₆ = −0.1 lowers its energy."]}, "run_times": {"this_property": ["r²SCAN relaxation in a fixed cell for the elastic constants, 9 runs (20 atoms, 75 k-points): from 13 s (4 steps) to 59 s (7 steps) on 16 vCPUs, summing to 4.2 min."]}}